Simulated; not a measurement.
{"formula": "Hf2ZrN2", "space_group": "R-3m", "property": "phonon-limited electrical resistivity", "method": {"name": "Harmonic phonons and their coupling to the electrons by linear response in r²SCAN, without spin–orbit coupling, and then the Boltzmann equation, whose result our own script scales to the converged plasma energy", "program": "dft", "known_error": "In our tests it gave 0.35 to 1.6 times the measured resistivities of 37 compounds, and typically 0.85 times."}, "notes": ["The mesh of phonons stands for a supercell 12 Å wide. The electrons' smearing of 0.4 eV, with which the phonons were calculated, can hide a weak charge-density wave. For the sums over the Fermi surface, the phonons and their coupling were interpolated onto a much denser mesh.", "The resistivity that is given without an axis is the inverse of the conductivity's mean over directions, the mean free path is a mean too, and the plasma energy a root mean square.", "In our tests on 20 superconductors, λ in r²SCAN was typically 1.5 times the value inferred from experiment."], "caution": "Some of these results are doubtful; see the notes after them.", "structure": {"cell": {"a": 3.23, "c": 23.367}, "sites": [["Hf", "6c", 0, 0, 0.221], ["Zr", "3a", 0, 0, 0], ["N", "6c", 0, 0, 0.3903]], "relaxed_in": "r²SCAN", "starting_structure": "a calculated one, made by putting other elements into a structure from the Materials Project or the Crystallography Open Database and relaxing it with the learned potential PET-OMat"}, "values": {"resistivity_300K_microohm_cm": 33, "resistivity_by_axis_300K_microohm_cm": {"a": 44, "c": 22}, "resistivity_rise_300K_percent_per_K": 0.42, "resistivity_77K_microohm_cm": 3.8, "resistivity_of_8nm_wire_along_best_of_three_axes_300K_microohm_cm": 38, "current_weighted_mean_free_path_300K_nm": 6.5, "drude_lifetime_300K_fs": 12, "electronic_thermal_conductivity_by_wiedemann_franz_300K_W_per_m_K": 22, "plasma_energy_eV": 3.5, "plasma_energy_by_axis_eV": {"a": 3.0, "c": 4.2}, "root_mean_square_fermi_speed_1e6_m_per_s": 0.5, "states_of_both_spins_at_fermi_level_per_eV_per_atom": 0.26, "electron_phonon_coupling_lambda": 0.34, "transport_electron_phonon_coupling": 0.39, "phonon_energy_below_which_half_of_the_transport_coupling_lies_meV": 21, "phonon_energy_below_which_half_of_the_resistivity_at_77K_lies_meV": 16}, "ground_state": {"method": "r²SCAN", "program": "dft", "energy_above_hull_meV_per_atom": 0, "magnetic_order": "none"}, "notes_on_the_results": {"notes": ["In μΩ cm, the resistivity is 1207 times the transport coupling, λ_tr, over the square of the plasma energy in eV, times 0.86 for how fully 300 K excites the phonons, and times 0.99 for the rest: the current favours the states that scatter least, and the bands change within kT of the Fermi level. The rise with temperature and the value at 77 K are by Ziman's formula, which at 77 K lay 10 to 80% above the full Boltzmann equation in our tests.", "The wire is a square one along c, the best of three directions at right angles, whose walls scatter every electron diffusely. Wires in other directions may differ: in our two tests on cubic metals, they gave up to 7% more in NiAl, and about twice as much in ReO₃.", "The mean free path isn't scaled to the converged plasma energy, and its convergence with the mesh for the Fermi surface wasn't checked. With an eighth of the points on the mesh for the Fermi surface, the resistivity comes out within 1%, and the wire's differs by under 1%. The full mesh's density of states is within 3% of the converged one. The phonons' own mesh wasn't refined. The phonons were calculated directly at none of the wavevectors that would double the primitive cell, so an instability there could be missed."]}, "run_times": {"this_property": ["r²SCAN single point, 2 runs (5 atoms): 7 s (144 k-points) and 20 s (1,350 k-points) on 4 vCPUs (Intel Xeon).", "r²SCAN relaxation (5 atoms, 675 k-points, 3 steps): 16 s on 4 vCPUs (Intel Xeon).", "r²SCAN DFPT electron–phonon coupling with its ground state, Boltzmann resistivity and Eliashberg equations (5 atoms, 675 k-points, 25-point q-mesh, 12,800-point fine k- and q-mesh): 19 min on 60 vCPUs (AMD EPYC).", "Together these used 19 vCPU-hours."]}}